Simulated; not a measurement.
{"material": "a (110) superlattice of rock-salt SrO and BaO, with 3 and 1 planes of cations in turn, stress-free", "wanted": "its energy against competing phases", "series": ["a (hkl) superlattice of rock-salt SrO and BaO, with 3 and 1 planes of cations in turn, stress-free: the layers' plane changes", "a (110) superlattice of rock-salt SrO and BaO, stress-free: the number of planes of each changes"], "method": "Plane-wave PAW DFT in VASP 6.6.1 (a patched build, r10), at 0 K and without spin, in a neutral periodic cell, Sr₆Ba₂O₈. It has a cutoff of 600 eV, mostly the GW potentials, a correction for Pulay stress, and 24 k-points, moved a quarter of a step off Γ. The learned potential PET-MAD searched for distortions from 34 shaken starts, and PBEsol relaxed its lowest minimum. Each functional relaxed the atoms and the lattice itself, and went on downhill wherever a vibration at Γ was unstable, alone or with a strain, whose stiffness was taken from the learned potential. So only distortions with this cell's period were tried. Each other phase has its own search and relaxations, in a cell and on a k-mesh of its own. HSE06's energies are for the r²SCAN+rVV10 structures, as PBEsol's on a fine k-mesh plus the hybrid's change from it on a coarse one.", "definitions": "A formula unit is that of the undoped host, SrO, with its share of any added or missing atoms. Energies have no zero-point or thermal part, and no surfaces. A cell's framework is the bonds of the cations on Sr's sites, up to 1.3 times each one's mean length. The cell counts as its phase while it keeps most of the ideal framework's bonds, gains few others, and keeps roughly its shape, so it may be tilted, distorted, or rebuilt around a dopant. Coordinations are Hoppe's effective ones. Other compounds of these elements, which weren't tried, may lie lower.", "known_errors": ["Against measurements, where the first method is judged by marks that were set beforehand.", "Whether (Be,Mg)O films grow as rock salt or as wurtzite, in r²SCAN+rVV10, PBEsol, the LDA and HSE06: it's right in 2, 2, 2 and 2 of 2 (mark 100%). That passes.", "No superlattice has a check against measurements.", "No energy of splitting has a check against measurements.", "In four cases, finer k-meshes moved these energies by up to 1.5 meV per formula unit (6% of that difference), and HSE06's by up to 4 meV (1% of that one).", "The learned potential slightly favours polar forms. Of the first 135 cells that were searched again from another seed, two ended lower, by 1 and 4 meV per formula unit. "], "a_formula_unit_could_split_into": {"rock-salt SrO": 0.75, "rock-salt BaO": 0.25}, "its energy over the compounds into which it could split, in meV per formula unit": {"r²SCAN+rVV10": 52.6, "PBEsol": 45.8, "LDA": 50.5, "HSE06": 49.6, "methods_agree_on_the_sign": "yes"}, "each_phase_in_r²SCAN+rVV10": {"rock-salt": {"space_group": "Pmmm", "a_b_c_A": [5.243, 5.243, 5.249], "volume_per_formula_unit_A3": 36.07, "mean_bond_A_and_coordination": {"Sr": [2.603, 6.0], "Ba": [2.674, 6.0]}, "framework's_bonds": {"ideal": 48, "lost": 0, "new": 0}, "largest_shift_from_an_ideal_site_A": 0.11, "HSE06_gap_eV": 4.01}, "rock-salt SrO": {"space_group": "Fm-3m", "a_b_c_A": [5.142, 5.142, 5.142], "volume_per_formula_unit_A3": 33.99, "mean_bond_A_and_coordination": {"Sr": [2.571, 6.0]}, "framework's_bonds": {"ideal": 48, "lost": 0, "new": 0}, "largest_shift_from_an_ideal_site_A": 0.0, "HSE06_gap_eV": 4.81}, "rock-salt BaO": {"space_group": "Fm-3m", "a_b_c_A": [5.521, 5.521, 5.521], "volume_per_formula_unit_A3": 42.08, "mean_bond_A_and_coordination": {"Ba": [2.761, 6.0]}, "framework's_bonds": {"ideal": 48, "lost": 0, "new": 0}, "largest_shift_from_an_ideal_site_A": 0.0, "HSE06_gap_eV": 3.31}}, "run_times": ["a search with the learned potential PET-MAD, 3 runs (16 atoms): 40 to 55 s each on 16 vCPUs (AMD EPYC).", "PBEsol relaxation in VASP, 6 runs (16 atoms): 118 to 261 s each on 16 vCPUs (AMD EPYC, Intel Xeon).", "PBEsol forces on displaced atoms in VASP, 3 runs (16 atoms): 356 to 890 s each on 16 vCPUs (AMD EPYC).", "r²SCAN+rVV10 relaxation in VASP, 3 runs (16 atoms): 920 to 1,218 s each on 16 vCPUs (AMD EPYC).", "PBEsol permittivity and Born charges by perturbation theory in VASP, 4 runs (16 atoms): 741 to 1,070 s each on 16 vCPUs (AMD EPYC, Intel Xeon).", "r²SCAN+rVV10 forces on displaced atoms in VASP, 5 runs (16 atoms): 663 to 1,448 s each on 16 vCPUs (AMD EPYC).", "r²SCAN+rVV10 relaxation under constant forces in VASP (16 atoms): 904 s on 16 vCPUs (AMD EPYC).", "r²SCAN+rVV10 levels on a fine mesh in VASP (16 atoms): 460 s on 16 vCPUs (AMD EPYC).", "PBEsol relaxation under constant forces in VASP (16 atoms): 206 s on 16 vCPUs (AMD EPYC).", "PBEsol levels on a fine mesh in VASP, 4 runs (16 atoms): 141 to 188 s each on 16 vCPUs (AMD EPYC, Intel Xeon).", "LDA relaxation in VASP, 3 runs (16 atoms): 287 to 350 s each on 16 vCPUs (AMD EPYC).", "LDA forces on displaced atoms in VASP, 3 runs (16 atoms): 158 to 681 s each on 16 vCPUs (AMD EPYC, Intel Xeon).", "LDA permittivity and Born charges by perturbation theory in VASP (16 atoms): 559 s on 16 vCPUs (Intel Xeon).", "LDA relaxation under constant forces in VASP (16 atoms): 225 s on 16 vCPUs (AMD EPYC).", "LDA levels on a fine mesh in VASP (16 atoms): 168 s on 16 vCPUs (AMD EPYC).", "HSE06 single point in VASP, 3 runs (16 atoms): 338 to 446 s each on 32 vCPUs (AMD EPYC).", "dielectric-dependent hybrid single point in VASP (16 atoms): 472 s on 32 vCPUs (AMD EPYC)."]}